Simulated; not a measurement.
{"subject": "Diffusion of one Ni adatom at a B step (with a triangular microfacet) of Os(0001)", "series": ["Adatoms at a B step (with a triangular microfacet) of Os(0001), in which the adatom changes", "Ni adatoms at a B step (with a triangular microfacet) of metals' close-packed faces, in which the substrate's metal changes"], "substrate": "The cell has Os₁₀₈ and one adatom, in 8.19 × 19.40 Å at 90°, and is 24.8 Å high. It was cut from the hcp crystal (a = 2.731 Å in r²SCAN+rVV10, and r²SCAN+rVV10's c/a of 1.578), with close-packed rows along x, and its lowest 54 atoms are held. The slab is the vicinal (1 0 -1 8) face, whose straight steps have no kinks and lie only four or five rows apart. The clean slab was relaxed in each semilocal method, also from one random shake, which found nothing lower by over 0.02 eV. No other reconstruction was tried, whatever the real face does.", "method": {"r²SCAN+rVV10": "Plane-wave PAW in the DFT code, with a cutoff of 570 eV (the middle of a smooth one), 4 × 2 k-points shifted off Γ, Gaussian smearing of 0.15 eV extrapolated to zero, and a dipole correction. Spin is collinear, with a free moment. Each site and saddle is converged to 0.03 eV/Å on DFT's own forces, and each saddle's DFT curvature along its path is negative or nearly zero, unless a doubt says otherwise. Forces had an SCF tolerance of 1e-6 eV an atom, which is looser than the default. Each energy had the default, and the program's search for lower electronic states.", "PBEsol": "Converged in the same way at its own lattice constant (-0.1%), with a cutoff of 420 eV. Its points began at r²SCAN+rVV10's, and it had no search of its own for other sites or paths.", "RPBE": "Converged in the same way at its own lattice constant (+1.2%), with a cutoff of 420 eV. Its points began at r²SCAN+rVV10's, and it had no search of its own for other sites or paths.", "search": "The learned potential PET-OMat-S v1.0.0 and then PET-MAD-S v1.6.0, corrected to this case's 31 r²SCAN+rVV10 points, proposed the structures. From 19 unlike places it found 12 sites and traced 6 paths between sites, and 3 exchanges with one surface atom, of which DFT followed the lowest if it came within about 0.6 eV of the hops. Every energy here is DFT's, but which sites a saddle joins, and the stability of each point in other directions, rest on that corrected potential. An exchange that DFT didn't follow can still end far below the adatom's lowest site.", "left_out": "The energies have no zero-point or thermal part, and no spin–orbit coupling. The cell is neutral, and the surface has no defects but those named."}, "known_errors": ["Against 5 measured barriers along steps, r²SCAN+rVV10's median error is 35% (0.27 eV), and against 10 measured Ehrlich–Schwoebel barriers it is 0.15 eV (120% of their mean size), with 0.68 eV the worst. PBEsol's are 39% and 136%, and RPBE's 30% and 98%. Always guessing the median measured value would err by 18% and 0.05 eV (44%), so both miss our marks. It was noticed afterwards that one measured descent probably counts from a trap at the step's brink. Counted so, r²SCAN+rVV10's median error falls to 0.10 eV (85%), which still misses. Real steps have kinks, at which descent can be easier. On flat faces, mostly of metals, r²SCAN+rVV10's barriers have a median error of 26% against 87 measurements, which misses our mark of 20%.", "Against 26 measured adsorption energies of metal atoms, nearly all on metals, r²SCAN+rVV10's median error is 26% (0.53 eV; always guessing the measured median gives 15%), and it binds too strongly in 21. That misses our mark of 10%.", "A harder search from other starts, begun on another potential, was made for 7 random cases of this sort (1 slower one had not ended, and may do worse). It changed none of 27 barriers by over 0.03 eV, and 1 more had a value in only one of the searches. Rearranged structures are only met by chance, and it met one over 0.1 eV below the usual search's lowest in none of those cases.", "In 4 random cases at steps, one more layer with a finer k-mesh and more vacuum changed barriers by a mean of 0.02 eV (4% of their mean size) and at most 0.05 eV, and adsorption energies by a mean of 0.01 eV (1% or less of their mean size) and at most 0.01 eV. It changed one case's Ehrlich–Schwoebel barriers by more, from +0.09 to -0.06 eV by a hop, and from -0.07 to -0.16 by exchange. Wider terraces weren't tried. "], "meanings": "An adsorption energy is from the clean slab and the free atom, and is negative where the atom binds. The terrace's hop runs along the step, between the first and second rows behind the edge's own. A barrier for descending counts from the lowest site at the brink, or from the terrace's if the brink has none. An Ehrlich–Schwoebel barrier is the descent's saddle less that of the terrace's hop. In an exchange the adatom takes the place of an atom of the edge, and pushes it out to the step's foot. Exchange on the terrace and along the foot isn't covered, though on some (100) faces it is the terrace's easier move.", "energies_eV": {"barrier for hopping on the terrace": {"r²SCAN+rVV10": 0.378, "PBEsol": 0.358, "RPBE": 0.317}, "barrier for hopping along the step's foot": {"r²SCAN+rVV10": 0.535, "PBEsol": 0.559, "RPBE": 0.485}, "barrier for descending by a hop": {"r²SCAN+rVV10": 0.478, "PBEsol": 0.467, "RPBE": 0.393}, "Ehrlich–Schwoebel barrier, by a hop": {"r²SCAN+rVV10": 0.169, "PBEsol": 0.152, "RPBE": 0.097}, "energy at the step's foot, from the terrace": {"r²SCAN+rVV10": -0.49, "PBEsol": -0.554, "RPBE": -0.39}, "adsorption energy at the step's foot": {"r²SCAN+rVV10": -4.802, "PBEsol": -5.525, "RPBE": -4.245}}, "agreement_between_methods": ["The barrier for hopping along the step's foot spans 0.074 eV among these 3 methods, or 14% of their mean size.", "The adsorption energy at the step's foot spans 1.280 eV among these 3 methods, or 26% of their mean size.", "They agree on the sign of each energy that more than one of them gives."], "rates_per_second": {"about": "At 25, 100, 250 and 400 °C, for crossing one copy of that saddle from the site that its barrier counts from, by transition-state theory with no tunnelling or recrossing. Every method takes r²SCAN+rVV10's prefactors, which treat the adatom alone, on a held slab, as a quantum harmonic oscillator. The prefactors haven't been checked against measurements, and an error of 0.1 eV in a barrier changes a rate 49-fold at 25 °C and 5.6-fold at 400 °C.", "hopping on the terrace": {"prefactor": "3.7e12, 3.7e12, 3.7e12, 3.6e12 (from vibrations of 3.9, 4.0 and 7.3 THz at the site, and 4.2 and 7.3 THz across the saddle)", "r²SCAN+rVV10": "1.5e6, 2.9e7, 8.3e8, 5.4e9", "PBEsol": "3.3e6, 5.4e7, 1.3e9, 7.6e9", "RPBE": "1.6e7, 1.9e8, 3.2e9, 1.5e10", "fastest_over_slowest": "11, 6.7, 3.9, 2.9"}, "hopping along the step's foot": {"prefactor": "6.4e11, 6.5e11, 6.5e11, 6.5e11 (from vibrations of 1.0, 3.3 and 7.2 THz at the site, and 5.9 and 6.2 THz across the saddle)", "r²SCAN+rVV10": "5.8e2, 3.8e4, 4.5e6, 6.4e7", "PBEsol": "2.3e2, 1.8e4, 2.7e6, 4.2e7", "RPBE": "4.1e3, 1.8e5, 1.4e7, 1.5e8", "fastest_over_slowest": "18, 10, 5.2, 3.6"}, "descending by a hop": {"prefactor": "2.5e12, 2.5e12, 2.5e12, 2.5e12 (from vibrations of 3.3, 3.6 and 7.5 THz at the site, and 4.7 and 7.6 THz across the saddle)", "r²SCAN+rVV10": "2.1e4, 8.7e5, 6.2e7, 6.6e8", "PBEsol": "3.2e4, 1.2e6, 7.9e7, 7.9e8", "RPBE": "5.7e5, 1.2e7, 4.1e8, 2.8e9", "fastest_over_slowest": "27, 14, 6.6, 4.3"}}, "sites_and_saddles_in_r²SCAN+rVV10": {"terrace site": {"nearest_neighbours_A": "3 Os at 2.39", "distance_beyond_the_edge's_row_A": -3.8, "height_over_the_edge's_row_A": 1.78, "most_displaced_atom_of_the_slab": "Os, by 0.08 Å", "adatom's_Bader_charge_e": 0.08, "adatom's_Hirshfeld_moment_muB": 0.0, "change_in_the_work_function_eV": -0.23, "atoms_around_the_adatom_A": "Ni 0.00 0.00 0.00; Os 0.00 1.99 -1.33; Os 1.42 -0.44 -1.87; Os -1.42 -0.44 -1.87; Os 2.74 1.92 -1.38; Os -2.74 1.92 -1.38; Os 0.00 -2.70 -2.41; Os 0.00 0.85 -3.73"}, "saddle on the terrace": {"energy_over_the_terrace_site_eV": 0.378, "nearest_neighbours_A": "1 Os at 2.33, 1 Os at 2.34", "distance_beyond_the_edge's_row_A": -3.32, "height_over_the_edge's_row_A": 1.87, "most_displaced_atom_of_the_slab": "Os, by 0.08 Å", "adatom's_Bader_charge_e": 0.1, "adatom's_Hirshfeld_moment_muB": 0.0, "change_in_the_work_function_eV": -0.26, "adatom's_rough_share_of_the_motion_along_the_path": 0.97, "atoms_around_the_adatom_A": "Ni 0.00 0.00 0.00; Os 0.86 1.53 -1.53; Os -0.58 -0.89 -2.08; Os -1.88 1.46 -1.54; Os 2.20 -0.85 -2.07; Os -0.53 3.67 -1.09; Os -3.27 -0.85 -2.09; Os 0.83 0.40 -3.94; Os 0.84 -3.14 -2.61; Os 3.58 1.47 -1.58"}, "site at the brink": {"energy_over_the_terrace_site_eV": 0.068, "nearest_neighbours_A": "2 Os at 2.41, 1 Os at 2.42", "distance_beyond_the_edge's_row_A": -1.5, "height_over_the_edge's_row_A": 1.86, "most_displaced_atom_of_the_slab": "Os, by 0.05 Å", "adatom's_Bader_charge_e": 0.07, "adatom's_Hirshfeld_moment_muB": 0.0, "change_in_the_work_function_eV": -0.26, "atoms_around_the_adatom_A": "Ni 0.00 0.00 0.00; Os 1.39 -0.33 -1.94; Os -1.39 -0.33 -1.94; Os 0.00 1.90 -1.50; Os 0.00 -2.64 -2.48; Os 2.75 1.89 -1.47; Os -2.75 1.89 -1.47; Os 0.00 0.92 -3.81"}, "saddle of the descent by a hop": {"energy_over_the_terrace_site_eV": 0.547, "nearest_neighbours_A": "2 Os at 2.30", "distance_beyond_the_edge's_row_A": 1.18, "height_over_the_edge's_row_A": 1.41, "most_displaced_atom_of_the_slab": "Os, by 0.09 Å", "adatom's_Bader_charge_e": 0.02, "adatom's_Hirshfeld_moment_muB": 0.0, "change_in_the_work_function_eV": -0.2, "adatom's_rough_share_of_the_motion_along_the_path": 1.0, "atoms_around_the_adatom_A": "Ni 0.00 0.00 0.00; Os -1.44 -0.81 -1.60; Os 1.44 -0.81 -1.60; Os 0.00 0.58 -3.37; Os 0.00 -3.01 -2.11; Os -1.37 2.85 -2.98; Os 1.37 2.85 -2.98; Os -2.73 0.58 -3.37; Os 2.73 0.58 -3.37"}, "site at the step's foot": {"energy_over_the_terrace_site_eV": -0.49, "nearest_neighbours_A": "1 Os at 2.38, 1 Os at 2.60, 1 Os at 2.62, 1 Os at 2.63, 1 Os at 2.65", "distance_beyond_the_edge's_row_A": 2.31, "height_over_the_edge's_row_A": -0.11, "most_displaced_atom_of_the_slab": "Os, by 0.07 Å", "adatom's_Bader_charge_e": 0.09, "adatom's_Hirshfeld_moment_muB": 0.0, "change_in_the_work_function_eV": -0.05, "atoms_around_the_adatom_A": "Ni 0.00 0.00 0.00; Os 0.01 -0.89 -2.20; Os -1.36 1.40 -1.72; Os 1.38 1.40 -1.72; Os -1.35 -2.22 -0.41; Os 1.38 -2.23 -0.41; Os -2.73 -0.87 -2.16; Os 2.76 -0.87 -2.16; Os 0.01 3.75 -1.23; Os 0.01 1.13 -3.96"}, "saddle along the step's foot": {"energy_over_the_terrace_site_eV": 0.046, "nearest_neighbours_A": "2 Os at 2.37, 2 Os at 2.71", "distance_beyond_the_edge's_row_A": 2.3, "height_over_the_edge's_row_A": -0.03, "most_displaced_atom_of_the_slab": "Os, by 0.07 Å", "adatom's_Bader_charge_e": 0.14, "adatom's_Hirshfeld_moment_muB": 0.0, "change_in_the_work_function_eV": -0.08, "adatom's_rough_share_of_the_motion_along_the_path": 0.97, "atoms_around_the_adatom_A": "Ni 0.00 0.00 0.00; Os 0.00 1.47 -1.86; Os 0.00 -2.32 -0.47; Os 1.37 -0.84 -2.19; Os -1.37 -0.84 -2.19; Os -2.73 -2.27 -0.46; Os 2.73 -2.27 -0.46; Os -2.73 1.43 -1.82; Os 2.73 1.43 -1.82"}}, "clean_surface": {"work_function_eV": {"r²SCAN+rVV10": 5.12, "PBEsol": 5.12, "RPBE": 4.86}}, "free_atom": {"moment_muB": {"r²SCAN+rVV10": 2.0, "PBEsol": 2.0, "RPBE": 2.0}}, "run_times": ["r²SCAN+rVV10 relaxation of a bulk metal in the DFT code (2 atoms): 18 s on 8 vCPUs (AMD EPYC).", "r²SCAN+rVV10 relaxation of a clean slab (108 atoms): 79 s on one H100.", "search for sites and paths on the learned potential PET-OMat-S v1.0.0 (109 atoms): 366 s on 8 vCPUs (AMD EPYC).", "r²SCAN+rVV10 single points that steer the search in the DFT code, 8 runs (109 atoms): 26 to 58 s each on one H100.", "search for sites and paths on the learned potential PET-MAD-S v1.6.0, corrected to the DFT points so far, 3 runs (109 atoms): 264 to 496 s each on 8 vCPUs (AMD EPYC, Intel Xeon).", "r²SCAN+rVV10 points that settle a minimum, and its search for lower states, in the DFT code, 3 runs (109 atoms): 101 to 134 s each on one H100.", "r²SCAN+rVV10 points that settle a saddle, and its search for lower states, in the DFT code, 3 runs (109 atoms): 136 to 150 s each on one H100.", "r²SCAN+rVV10 single point of a clean slab, with the search for lower states, in the DFT code (108 atoms): 69 s on one H100.", "r²SCAN+rVV10 states of a free atom in the DFT code (1 atoms): 123 s on 8 vCPUs (AMD EPYC).", "r²SCAN+rVV10 single points for the adatom's vibrations in the DFT code, 6 runs (109 atoms): 35 to 40 s each on one H100.", "PBEsol relaxation of a bulk metal in the DFT code (2 atoms): 9 s on 8 vCPUs (AMD EPYC).", "PBEsol relaxation of a clean slab, 2 runs (108 atoms): 11 to 28 s each on one H100.", "PBEsol single point of a clean slab, with the search for lower states, in the DFT code (108 atoms): 27 s on one H100.", "PBEsol states of a free atom in the DFT code (1 atoms): 58 s on 8 vCPUs (AMD EPYC).", "PBEsol points that settle a minimum, and its search for lower states, in the DFT code, 3 runs (109 atoms): 40 to 49 s each on one H100.", "PBEsol points that settle a saddle, and its search for lower states, in the DFT code, 3 runs (109 atoms): 48 to 54 s each on one H100.", "RPBE relaxation of a bulk metal in the DFT code (2 atoms): 9 s on 8 vCPUs (AMD EPYC).", "RPBE relaxation of a clean slab, 2 runs (108 atoms): 10 to 28 s each on one H100.", "RPBE single point of a clean slab, with the search for lower states, in the DFT code (108 atoms): 32 s on one H100.", "RPBE states of a free atom in the DFT code (1 atoms): 18 s on 8 vCPUs (AMD EPYC).", "RPBE points that settle a minimum, and its search for lower states, in the DFT code, 3 runs (109 atoms): 49 to 55 s each on one H100.", "RPBE points that settle a saddle, and its search for lower states, in the DFT code, 3 runs (109 atoms): 53 to 66 s each on one H100."]}